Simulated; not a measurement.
{"subject": "ZnO with B on 1.39% of the Zn sites (5.9×10²⁰ cm⁻³)", "series": ["Dopants on 1.39% of the Zn sites of ZnO (5.9×10²⁰ cm⁻³)", "B on Zn in ZnO"], "host": {"name": "ZnO", "space_group": "P6_3mc", "conventional_vectors_ang": {"a": [3.235, 0.0, 0.0], "b": [-1.618, 2.802, 0.0], "c": [0.0, 0.0, 5.212]}, "about": "Its lattice was relaxed beforehand in our DFT code, with r²SCAN.", "conduction_edge_at": "Γ", "valence_edge_at": "Γ"}, "cell": {"about": "One neutral dopant in a periodic cell with the undoped lattice, so the dopants form an ordered array, all of them substitutional, with no pairs, clusters or compensating defects. It doesn't show whether so much can be dissolved, or how much of it would be active in a real sample. In particular, one neutral dopant can't form a negative DX centre by taking another's electron.", "formula": "Zn71O72B", "nearest_dopants_apart_ang": 11.2, "vectors_ang": [[-9.706, -5.604, 0.0], [-9.706, 5.604, 0.0], [0.0, 0.0, -15.635]]}, "structure": {"method": "r²SCAN in VASP 6.6.1 (our patched build), on a k-mesh of 3×3×3, through Γ, with our own optimiser. PBEsol first relaxed 6 starts with no symmetry in a cell of 72 atoms: the dopant on its site, with its neighbours moved out or in, with a bond broken in either of two ways, and shaken. r²SCAN then relaxed the lowest few there, each with the symmetry that it nearly had, and the best once more with no symmetry and a bond stretched. The lowest, and up to three others that might be lower at this concentration, were then relaxed in this cell. A form with less symmetry is taken only if it's lower by about 0.03 eV. In r²SCAN, a dopant whose valence differs from the replaced atom's began with a moment, and unless one is given lost it, or was lower without it. A hybrid's own relaxation, which wasn't run, might trap a carrier that this leaves free.", "site": "Zn site, beside 4 O", "point_group": "3m", "keeps_the_site's_symmetry": true, "dopant's_move_ang": 0.02, "bonds_ang": ["O 1.527", "O 1.531", "O 1.531", "O 1.531"], "the_replaced_atom's_bonds_ang": ["O 1.971", "O 1.971", "O 1.971", "O 1.978"], "atoms_near_the_dopant_ang": ["B 0.000 0.000 0.000", "O 0.000 0.000 1.527", "O -1.252 -0.723 -0.503", "O 0.000 1.446 -0.503", "O 1.252 -0.723 -0.503", "Zn -1.582 -0.914 2.510", "Zn 0.000 1.827 2.510", "Zn 1.582 -0.913 2.510", "Zn -1.563 -0.902 -2.559", "Zn 0.000 1.804 -2.559", "Zn 1.562 -0.902 -2.559", "Zn -3.158 0.024 -0.018", "Zn 1.558 -2.747 -0.018", "Zn -1.558 -2.747 -0.018", "Zn 1.600 2.723 -0.018", "Zn -1.600 2.723 -0.018", "Zn 3.158 0.024 -0.018", "O 0.000 0.000 -3.283", "O -3.215 0.007 1.942", "O 1.601 -2.788 1.942", "O -1.601 -2.788 1.942", "O 1.614 2.781 1.942", "O -1.614 2.781 1.942", "O 3.215 0.007 1.942", "O 0.000 -3.745 -0.656", "O 3.243 1.873 -0.656", "O -3.243 1.873 -0.656"]}, "lattice_strain": {"method": "r²SCAN in VASP 6.6.1 (our patched build): the doped cell's stress, less the undoped cell's and corrected for the plane waves' cutoff and the forces left on its atoms, over the host's stiffness. This is the strain that would free the cell, to first order, averaged over the dopant's orientations. It includes the free carriers' own effect. The bands below are at the undoped lattice, and the gap's further change is the undoped host's under this strain, in r²SCAN.", "known_error": "Against measured lattices, for 17 dopants in Si, Ge, diamond, GaAs, GaSb and two oxides, the median error in the strain over the dopants' density was 0.25 Å³, or 9%, with every sign right, which passed our check. In those oxides, Nb's in SrTiO₃ was 1% too large, and Sn's in In₂O₃ 37% too small. It has no layered host.", "mean_linear_strain_percent": -0.252, "by_axis_percent": {"across c": -0.275, "along c": -0.204}, "linear_strain_over_the_dopants'_density_ang3": -4.28, "gap's_further_change_eV": 0.01}, "bands": {"method": "Each method is a self-consistent run in VASP 6.6.1 (our patched build) on the structure above, with a Gaussian smearing of 0.08 eV and no spin–orbit coupling. Our own script unfolds its orbitals by projecting them on the host's Bloch states. A doped cell's band edge is where most of the weight of the host's edge state has gone, so the dopant's own states may lie in the gap beyond it. Where the dopant splits degenerate states, an edge or valley is the mean of those that fold onto one k-point of the cell. Changes are from the same cell with no dopant, and an edge's own shift is against the mean potential at the cores of the host's atoms beyond the dopant's neighbours. A share on an atom is that of the weight within all the atoms' spheres. Carriers count as free where over half of their orbital (or 35%, if that gives a whole number of them) lies on the host's few states nearest the edge, or nearly all on its nearest dozen, and the edge itself holds some. Two filled orbitals that share one such state evenly count as one. The plane waves reach 430 eV, with the PAW files B_GW, O_GW and Zn_GW. The undoped host's Fermi surface for that many carriers comes from fine k-meshes of its primitive cell, in the same method, at 0 K, and gives the rigid bands' values. The unfolded band's shift and slope at one pair of k-points then give the values with the dopant, and those with the same carriers in a uniform background in its place. Those points lie away from the array's Bragg planes, on HSE06's surface for the nearest of 0.5, 1, 2 or 3 carriers in the cell. An ordered array also slows an orbital just by mixing in the host's states that it folds nearby, as a random alloy wouldn't. So the slope is divided by that which the same mixture of up to 14 of the nearest would have in the rigid bands. The Fermi level and the edges keep the array's repulsion between those states, except among nearly level ones, whose mean is taken. The optical mass is ne²/ε₀ωp², with ωp unscreened, so a measured plasma edge lies lower by about √ε∞. It has no enhancement by phonons. None of these functionals has the carriers' dynamical screening, which narrows a real doped crystal's gap, and only the hybrid has part of their exchange. The absorption edge is the lowest vertical transition that the carriers don't block, whether or not it's allowed, with no excitons or band tails. The band that holds no carriers is taken to shift as its edge does. The array folds host states near the conduction edge onto each other, and the dopant's self-consistent potential mixes them. The scattering potential is the root-mean-square matrix element between those that first become nearly level, about 0.54 eV from the edge and 0.40 Å⁻¹ apart, times the cell's volume. Where a second band is nearly level at the same wavevector, the mean includes the element with it too, which may be zero by symmetry. In the Born approximation the rate of scattering between them goes as its square. It isn't a mobility, and says nothing of scattering between other states. It's left out where the dopant mixes them strongly with further levels.", "known_error": "The masses missed our check against measured plasma energies: for 10 pairs of host and dopant, HSE06's median error was 32%, and the meta-GGAs' 19 to 34%. In HSE06, Mo in In₂O₃ got no mass, and counts as a miss. P in Ge was within 1%, Sn in In₂O₃ about 10% too light, C in GaAs 45% too heavy, and Nb in SrTiO₃ 65% too light. Two labs' masses for Al in ZnO themselves differ by a factor of 1.8. The rise of the absorption edge, or of the Fermi level over the valence edge, missed our check: for 10 donors in oxides and GaN, HSE06's was always above the measured one, by a median of 0.24 eV, or 82%, and the meta-GGAs' by 0.23 to 0.29 eV. It had the right order in 39 of the 41 pairs of one lab's samples that differ by over 0.05 eV. The gap's narrowing by carriers missed our check: for Si in β-Ga₂O₃ and Zn in GaAs, HSE06 gave only about 12% of that inferred from measurements, and the meta-GGAs about 5%. In our tests on F in ZnO and Al in Si, a cutoff of 620 eV with finer grids moved the meta-GGAs' change of gap, Fermi level and mass by at most 1%. For Al in 54 atoms of Si, a finer k-mesh moved HSE06's by 3%, 1% and under 1%. The array's shape matters. For 147 dopants in two shapes of cell, scaled to one concentration, r²SCAN's change of gap differed by a median of 0.012 eV (28% of it), and for one in ten by over 0.04 eV, or more than its own size. Between two shapes of cell, for 120 donors and acceptors in r²SCAN, the dopant's effect on the Fermi level differed by a median of 0.006 eV (2% of its depth), and for one in ten by over 0.04 eV (9%). Its effect on the mass differed by under 4% of the mass for nine in ten.", "r²SCAN, a meta-GGA": {"k_mesh": "3×3×3, through Γ", "spin": "It was run without spin.", "outcome": "Each dopant gives 1 free electron to the host's conduction band, or 5.9×10²⁰ cm⁻³.", "undoped_gap_eV": 1.232, "gap_change_eV": -0.017, "conduction_edge": {"shift_eV": -0.047, "weight_kept_percent": 98, "on_the_dopant_percent": 0.4}, "valence_edge": {"shift_eV": -0.03, "weight_kept_percent": 93, "on_the_dopant_percent": 0.0, "split_between": [{"shift_eV": -0.29, "weight_percent": 12}, {"shift_eV": 0.008, "weight_percent": 81}]}, "free_electrons": {"with_the_dopant": {"fermi_level_above_the_conduction_edge_eV": 0.861, "fermi_level_above_the_valence_edge_eV": 2.077, "absorption_edge's_rise_eV": 0.931, "optical_mass_in_electron_masses": 0.398, "unscreened_plasma_energy_eV": 1.43}, "undoped_in_a_uniform_background": {"gap_change_eV": -0.012, "fermi_level_above_the_conduction_edge_eV": 0.872, "absorption_edge's_rise_eV": 0.946, "optical_mass_in_electron_masses": 0.395, "unscreened_plasma_energy_eV": 1.43}, "undoped_with_rigid_bands": {"fermi_level_above_the_conduction_edge_eV": 0.869, "absorption_edge's_rise_eV": 0.955, "optical_mass_in_electron_masses": 0.395, "optical_mass_by_axis": {"across c": 0.401, "along c": 0.384}, "unscreened_plasma_energy_eV": 1.43, "states_at_the_fermi_level_per_eV_cm3": 1.4e+21}, "rigid_bands'_change_with_spin_orbit_coupling": {"fermi_level's_depth_eV": 0.0, "optical_mass_percent": 0}}, "band_at_the_fermi_surface": {"slope_over_the_undoped_band's": 0.99, "with_only_the_seven_nearest_put_down_to_the_array": 0.99, "with_the_array's_own_slowing": 0.99, "weight_kept_percent": 97, "on_the_dopant_percent": 0.3, "on_the_replaced_atom_when_undoped_percent": 0.6}, "scattering_potential_for_electrons_eV_ang3": 61.0}, "TASK, a meta-GGA made for band gaps": {"k_mesh": "3×3×3, through Γ", "spin": "It was run without spin.", "outcome": "Each dopant gives 1 free electron to the host's conduction band, or 5.9×10²⁰ cm⁻³.", "undoped_gap_eV": 2.066, "gap_change_eV": -0.038, "conduction_edge": {"shift_eV": -0.069, "weight_kept_percent": 98, "on_the_dopant_percent": 0.4}, "valence_edge": {"shift_eV": -0.031, "weight_kept_percent": 93, "on_the_dopant_percent": 0.0, "split_between": [{"shift_eV": -0.301, "weight_percent": 12}, {"shift_eV": 0.01, "weight_percent": 80}]}, "free_electrons": {"with_the_dopant": {"fermi_level_above_the_conduction_edge_eV": 0.783, "fermi_level_above_the_valence_edge_eV": 2.812, "absorption_edge's_rise_eV": 0.834, "optical_mass_in_electron_masses": 0.4, "unscreened_plasma_energy_eV": 1.42}, "undoped_in_a_uniform_background": {"gap_change_eV": -0.029, "fermi_level_above_the_conduction_edge_eV": 0.793, "absorption_edge's_rise_eV": 0.852, "optical_mass_in_electron_masses": 0.397, "unscreened_plasma_energy_eV": 1.43}, "undoped_with_rigid_bands": {"fermi_level_above_the_conduction_edge_eV": 0.789, "absorption_edge's_rise_eV": 0.877, "optical_mass_in_electron_masses": 0.398, "optical_mass_by_axis": {"across c": 0.404, "along c": 0.386}, "unscreened_plasma_energy_eV": 1.43, "states_at_the_fermi_level_per_eV_cm3": 1.4e+21}}, "band_at_the_fermi_surface": {"slope_over_the_undoped_band's": 0.99, "with_only_the_seven_nearest_put_down_to_the_array": 0.99, "with_the_array's_own_slowing": 0.99, "weight_kept_percent": 97, "on_the_dopant_percent": 0.3, "on_the_replaced_atom_when_undoped_percent": 0.7}, "scattering_potential_for_electrons_eV_ang3": 84.0}, "LAK, a meta-GGA made for gaps and bonding": {"k_mesh": "3×3×3, through Γ", "spin": "It was run without spin.", "outcome": "Each dopant gives 1 free electron to the host's conduction band, or 5.9×10²⁰ cm⁻³.", "undoped_gap_eV": 1.463, "gap_change_eV": -0.016, "conduction_edge": {"shift_eV": -0.047, "weight_kept_percent": 98, "on_the_dopant_percent": 0.4}, "valence_edge": {"shift_eV": -0.03, "weight_kept_percent": 93, "on_the_dopant_percent": 0.0, "split_between": [{"shift_eV": -0.29, "weight_percent": 12}, {"shift_eV": 0.009, "weight_percent": 80}]}, "free_electrons": {"with_the_dopant": {"fermi_level_above_the_conduction_edge_eV": 0.827, "fermi_level_above_the_valence_edge_eV": 2.273, "absorption_edge's_rise_eV": 0.896, "optical_mass_in_electron_masses": 0.401, "unscreened_plasma_energy_eV": 1.42}, "undoped_in_a_uniform_background": {"gap_change_eV": -0.004, "fermi_level_above_the_conduction_edge_eV": 0.836, "absorption_edge's_rise_eV": 0.918, "optical_mass_in_electron_masses": 0.398, "unscreened_plasma_energy_eV": 1.43}, "undoped_with_rigid_bands": {"fermi_level_above_the_conduction_edge_eV": 0.835, "absorption_edge's_rise_eV": 0.921, "optical_mass_in_electron_masses": 0.398, "optical_mass_by_axis": {"across c": 0.403, "along c": 0.388}, "unscreened_plasma_energy_eV": 1.43, "states_at_the_fermi_level_per_eV_cm3": 1.4e+21}}, "band_at_the_fermi_surface": {"slope_over_the_undoped_band's": 0.99, "with_only_the_seven_nearest_put_down_to_the_array": 0.99, "with_the_array's_own_slowing": 0.99, "weight_kept_percent": 97, "on_the_dopant_percent": 0.3, "on_the_replaced_atom_when_undoped_percent": 0.7}, "scattering_potential_for_electrons_eV_ang3": 71.0}, "no_result": {"HSE06": "It wasn't run in this cell."}, "agreement": "The methods agree on the number of free carriers. At the undoped lattice the gap narrows in r²SCAN, TASK and LAK. Against the rigid bands', the optical mass changes by no more than 8% in r²SCAN, TASK and LAK."}, "run_times": ["PBEsol relaxation of a doped cell in VASP, 6 runs (72 atoms): 1,143 to 2,076 s each on 8 vCPUs (AMD EPYC, Intel Xeon).", "r²SCAN relaxation of a doped cell in VASP, 3 runs (72 to 144 atoms): 1,207 to 9,522 s each on 32 vCPUs (AMD EPYC, Intel Xeon).", "r²SCAN bands of the doped cell in VASP (144 atoms): 2,375 s on 32 vCPUs (Intel Xeon).", "r²SCAN bands of the undoped cell in VASP (144 atoms): 1,694 s on 32 vCPUs (AMD EPYC).", "r²SCAN bands of the undoped cell with carriers in a uniform background in VASP (144 atoms): 1,873 s on 32 vCPUs (Intel Xeon).", "TASK bands of the doped cell in VASP (144 atoms): 3,316 s on 32 vCPUs (AMD EPYC).", "TASK bands of the undoped cell in VASP (144 atoms): 2,910 s on 32 vCPUs (Intel Xeon).", "TASK bands of the undoped cell with carriers in a uniform background in VASP (144 atoms): 2,340 s on 32 vCPUs (AMD EPYC).", "LAK bands of the doped cell in VASP (144 atoms): 2,423 s on 32 vCPUs (AMD EPYC).", "LAK bands of the undoped cell in VASP (144 atoms): 3,335 s on 32 vCPUs (AMD EPYC).", "LAK bands of the undoped cell with carriers in a uniform background in VASP (144 atoms): 2,055 s on 32 vCPUs (AMD EPYC).", "r²SCAN stress of the doped cell in VASP (144 atoms): 3,669 s on 32 vCPUs (AMD EPYC).", "r²SCAN stress of the undoped cell in VASP (144 atoms): 1,878 s on 32 vCPUs (Intel Xeon)."]}